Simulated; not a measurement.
{"series": "Films of MoSi2 (C11b) with diffuse faces", "what_changes": "the face and the current's direction", "about": "These values are gathered from the members' own records, and the series may have further members that aren't given here. A pair of members is compared in the methods that have both. The methods disagree on it if two put it in opposite orders, each by more than any stated margin, and it's otherwise too close to tell if one is within that margin. Signs are counted likewise. A percentage is null where the mean size is within the margin. Agreement between methods doesn't show that they're right.", "quantities": [{"quantity": "the resistivity at 10 nm and 295 K, in µΩ cm", "methods_and_checks": ["Plane-wave PAW DFT, on perfect crystals, each at its functional's own 0 K lattice. Each film or square line is a flawless single crystal at 295 K, with the bulk's bands, and with walls that are assumed to scatter every electron diffusely. Grain boundaries, liners, surface states and confinement are left out, so the narrowest widths only show that model's limit. It's solved in the relaxation-time approximation, in which each state takes the transport time of the nearest patch of the Fermi surface in the bulk's full Boltzmann solution for scattering by phonons. A mean is over 192 evenly spread orientations, as for long grains in series. This model passed its lab check on elemental metals' films. With diffuse faces the main method differed from 16 measured rises in resistivity of thin single-crystal films, of 6 elemental metals and nearly all from one laboratory, by 39% on average (12 too low), where our limit for passing is 50%, and gave about half of the one magnet's. It differed from 12 less certain values by a factor of 1.5 on average. An earlier study of this model missed a stricter limit on more films. Lines are unchecked. No compound has a firm check. The indices count a conventional cell whose a, b and c are 3.20, 3.20 and 7.82 Å."], "members": [{"member": "(001), with the current along [100]", "r²SCAN": 26.3, "PBEsol": 24.6, "RPBE": 27.9, "r²SCAN with spin–orbit coupling": 26.3}, {"member": "(001), with the current at right angles to [100]", "r²SCAN": 26.3, "PBEsol": 24.6, "RPBE": 27.9, "r²SCAN with spin–orbit coupling": 26.3}, {"member": "(100), with the current along [010]", "r²SCAN": 44.9, "PBEsol": 44.3, "RPBE": 47.4, "r²SCAN with spin–orbit coupling": 45.3}, {"member": "(100), with the current at right angles to [010]", "r²SCAN": 18.0, "PBEsol": 16.7, "RPBE": 18.5, "r²SCAN with spin–orbit coupling": 18.4}, {"member": "(110), with the current along [1-11]", "r²SCAN": 27.5, "PBEsol": 24.7, "RPBE": 27.4, "r²SCAN with spin–orbit coupling": 27.9}, {"member": "(110), with the current at right angles to [1-11]", "r²SCAN": 40.9, "PBEsol": 37.1, "RPBE": 41.1, "r²SCAN with spin–orbit coupling": 41.1}, {"member": "(101), with the current along [010]", "r²SCAN": 48.9, "PBEsol": 47.1, "RPBE": 51.0, "r²SCAN with spin–orbit coupling": 49.2}, {"member": "(101), with the current at right angles to [010]", "r²SCAN": 43.9, "PBEsol": 39.9, "RPBE": 43.5, "r²SCAN with spin–orbit coupling": 44.1}, {"member": "(111), with the current along [1-10]", "r²SCAN": 46.3, "PBEsol": 42.3, "RPBE": 46.8, "r²SCAN with spin–orbit coupling": 46.5}, {"member": "(111), with the current at right angles to [1-10]", "r²SCAN": 34.6, "PBEsol": 31.8, "RPBE": 34.7, "r²SCAN with spin–orbit coupling": 34.7}], "agreement": {"margin": 0.5, "all methods": {"on_each_member's_sign": {"agree": 10, "disagree": 0}, "on_each_pair's_order": {"agree": 41, "disagree": 1, "too_close_to_tell": 3}}, "PBEsol against r²SCAN": {"on_each_member's_sign": {"agree": 10, "disagree": 0}, "on_each_pair's_order": {"agree": 41, "disagree": 1, "too_close_to_tell": 3}, "mean_difference": -2.45, "mean_absolute_difference_as_percent_of_the_mean_size": 6.9, "mean_absolute_difference_in_changes_between_members_as_percent_of_their_mean_size": 11.3}, "RPBE against r²SCAN": {"on_each_member's_sign": {"agree": 10, "disagree": 0}, "on_each_pair's_order": {"agree": 41, "disagree": 1, "too_close_to_tell": 3}, "mean_difference": 0.86, "mean_absolute_difference_as_percent_of_the_mean_size": 2.7, "mean_absolute_difference_in_changes_between_members_as_percent_of_their_mean_size": 9.4}, "r²SCAN with spin–orbit coupling against r²SCAN": {"on_each_member's_sign": {"agree": 10, "disagree": 0}, "on_each_pair's_order": {"agree": 44, "disagree": 0, "too_close_to_tell": 1}, "mean_difference": 0.22, "mean_absolute_difference_as_percent_of_the_mean_size": 0.6, "mean_absolute_difference_in_changes_between_members_as_percent_of_their_mean_size": 1.4}}}]}